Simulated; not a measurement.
{"formula": "LaPS", "space_group": "Pnma", "property": "point defect", "of": {"defect": "Cl on S's site", "site": ["S", "4c", 0.0144, 0.25, 0.311]}, "method": {"name": "r²SCAN supercell at one k-point, searched from several starting structures in PBEsol, corrected for its size, and set against HSE06's band edges", "program": "VASP 6.6.1, with our DFT code for the band edges and the permittivity, and pydefect 0.10.1 for the correction", "known_error": "Twenty donors' levels were 0.15 eV from measured ones on average, but the seven deeper than 0.1 eV were 0.4 off and the worst 1.4; formation energies were 0.5 eV off for Schottky and Frenkel pairs, nearly all in halides, and a like calculation of neutral oxygen vacancies was 0.8 eV off."}, "notes": ["Charges from +1 to −1 were calculated, in a supercell of 96 atoms whose images lie 11.5 Å apart. There, at one mean-value k-point, away from Γ, VASP relaxed eleven defect structures with PBEsol, and then, with r²SCAN, the best at each charge that the defect held. A relaxation stops, often at its first step in the second functional, once it is predicted to gain under 4 meV more in the first or 8 meV in the second, and that gain is counted. One that runs out of steps may have up to 50 meV left. The size correction (after Kumagai and Oba) uses a static permittivity of 16.2 to 17.2 by axis. Of two sites it is on the one that is lowest at a charge of +1, by 0.14 eV in PBEsol. Its other charges were started only there, and on another site its levels may differ.", "Aligned by the mean electrostatic potential, HSE06's valence-band top lies 0.26 eV below r²SCAN's, and its conduction-band bottom 0.01 eV below r²SCAN's, whose gap is 0.49 eV with the supercell's settings. Unless it is said below, a deep level stays put while those edges move, so its depth changes by that edge's shift.", "Only the nearest neighbours are listed, so longer bonds may be left out."], "caution": "Some of these results are doubtful; see the notes after them.", "values": {"host_band_gap_eV": 0.74, "stable_charges": [1, 0], "further_charges_may_be_stable": true, "transition_levels": [{"charges": "+1/0", "above_valence_band_eV": null, "below_conduction_band_eV": null}], "formation_energy_with_fermi_level_at_valence_band_top_eV": {"+1": -0.72, "0": null}, "formation_energy_with_fermi_level_in_mid_gap_eV": -0.35, "growth_for_these_energies": {"favours_the_defect": "most", "chemical_potentials_from_elements_at_0_K_eV": {"Cl": -2.57, "S": -2.06}, "in_equilibrium_with": ["solid LaCl₃ from the Materials Project", "solid LaP from the Materials Project", "solid LaP₂ from the Materials Project"]}}, "structure": {"cell": {"a": 5.737, "b": 5.636, "c": 17.342}, "sites": [["La", "4c", 0.0163, 0.25, 0.1374], ["La", "4c", 0.483, 0.25, 0.8504], ["P", "8d", 0.1879, 0.0497, 0.503], ["S", "4c", 0.0144, 0.25, 0.311], ["S", "4c", 0.4876, 0.25, 0.6801]], "relaxed_in": "r²SCAN", "starting_structure": "a calculated one from the Materials Project"}, "ground_state": {"method": "r²SCAN", "program": "our DFT code", "energy_above_hull_meV_per_atom": 0, "magnetic_order": "none"}, "notes_on_the_results": {"notes": ["The level (+1/0) isn't settled: at a charge of 0, not every starting structure settled in the search for a distortion that traps its electron. It isn't known whether the defect can turn negative.", "At a charge of +1, it has 5 La at 2.96 to 3.17 Å and 4 S at 3.51 to 3.57 Å, where S had 5 La at 2.90 to 3.02 Å and 4 S at 3.56 to 3.62 Å.", "Much of the conduction-band bottom lies on La, whose 4f levels r²SCAN misplaces, so the defect's levels are less sure than usual. At a charge of −1 the extra electrons spread widely from each of the search's usual starting structures that settled in PBEsol, whose conduction band lies too low. So four distorted starting structures were relaxed again at a k-point where that band lies 0.52 eV higher. None gave a settled structure with those electrons localised in the gap. A DX centre isn't ruled out.", "These further numbers aren't settled. With a calculated band mass of 0.36 free-electron masses, a hydrogen-like model would bind the electron at a charge of 0 by roughly 0.017 eV.", "These numbers aren't settled, and are only for information. With the Fermi level at the valence-band top, the formation energy came out at 0.00 eV or less at a charge of 0. A bound isn't a run's energy, but that of the next charge with a weakly bound carrier added.", "Cl₂ is taken as no richer than at 1000 K and 1 bar, and all else is at 0 K. With the Fermi level less than 0.72 eV above the valence-band top its energy is below zero, so it would form until it had pushed the Fermi level back.", "The remaining notes are on the crystal's structure and ground state.", "Learned potentials relaxed some other structures of this formula and put them higher, and DFT didn't calculate them, so one may still be lower.", "In r²SCAN, a gap as narrow as this crystal's is often half the real one, or less."]}, "run_times": {"this_property": ["Our DFT code, r²SCAN single point (24 atoms, 18 k-points): 19 s on 4 vCPUs (AMD EPYC).", "Our DFT code, HSE06 single point with band energies (24 atoms, 18 k-points, bands at 5 k-points): 3.4 min on 32 vCPUs (AMD EPYC).", "Our DFT code, r²SCAN single point with band energies (24 atoms, 36 k-points, bands at 4 k-points): 34 s on 4 vCPUs (AMD EPYC).", "Our DFT code, r²SCAN DFPT Γ-point phonons, permittivity and Born charges with their ground state (24 atoms, 50 k-points, further k-points of its own for the field's response): 3.5 min on 16 vCPUs (AMD EPYC).", "pydefect, finite-size charge corrections, 19 runs: 2 to 6 s each on 4 vCPUs, summing to 56 s.", "Its runs, timed or not, include those on the perfect crystal, and any on an element, but not those behind its hull of competing phases."]}}